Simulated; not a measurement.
{"formula": "NaGeSbO5", "space_group": "Pna2_1", "property": "Mössbauer parameters", "of": {"nucleus": "121Sb"}, "method": {"name": "r²SCAN", "program": "dft", "known_error": "In our tests its isomer shifts missed 16 measured ones by 0.5 mm/s on average, and its quadrupole couplings missed 83 measured ones of various elements, three of them Sb's, by 10% in the median."}, "notes": ["The parameters are for atoms at rest. Velocities are for the γ ray of 37.13 keV. The coupling is eQVzz, for the ground level's tabulated quadrupole moment Q of −543 mb (Stone, IAEA, INDC(NDS)-0833, 2021). A site's number counts its element's sites in the structure's order.", "The isomer shift is against InSb, from the density at the nucleus by a straight line that is fitted to the measured shifts of 16 sites. In our tests that line put InSb itself at +0.47 mm/s, and not at zero. How well it ranks similar crystals hasn't been tested.", "Spin–orbit coupling is left out, which can move the gradients at and beside Sb. In our tests it moved some heavy elements' by next to nothing, and Bi's in Bi₂Se₃ by over half.", "Where the asymmetry is near 1, the signs and Vzz's axis say little.", "The remaining notes are on the crystal's structure and ground state.", "A real form can lie above another if it is made at high pressure or temperature. DFT can also misrank two forms, as r²SCAN puts rutile above anatase, and hcp Co above bcc.", "The gap in r²SCAN is typically 20 to 30% too narrow, by our tests."], "caution": "Some of these results are doubtful; see the notes after them.", "values": {"sites": {"Sb1": {"isomer_shift_mm_per_s": 8.75, "quadrupole_coupling_mm_per_s": -1.7, "Vzz_1e21_V_per_m2": 3.89, "asymmetry": 0.81, "Vzz_axis": "at 78° to its shortest bond (to O)"}, "Sb2": {"isomer_shift_mm_per_s": 8.61, "quadrupole_coupling_mm_per_s": 1.17, "Vzz_1e21_V_per_m2": 2.68, "asymmetry": 0.98}}, "mean_isomer_shift_mm_per_s": 8.68}, "structure": {"cell": {"a": 13.027, "b": 6.419, "c": 10.76}, "sites": [["Na", "4a", 0.0992, 0.2259, 0], ["Na", "4a", 0.1605, 0.8006, 0.323], ["Ge", "4a", 0.0189, 0.3141, 0.3329], ["Ge", "4a", 0.188, 0.0403, 0.5994], ["Sb", "4a", 0.1147, 0.534, 0.5881], ["Sb", "4a", 0.2259, 0.7793, 0.8621], ["O", "4a", 0.0141, 0.4054, 0.179], ["O", "4a", 0.0287, 0.5306, 0.4321], ["O", "4a", 0.0797, 0.8619, 0.8715], ["O", "4a", 0.0968, 0.2366, 0.6162], ["O", "4a", 0.1168, 0.8313, 0.544], ["O", "4a", 0.1316, 0.1682, 0.345], ["O", "4a", 0.1952, 0.5577, 0.741], ["O", "4a", 0.2095, 0.5691, 0.9945], ["O", "4a", 0.242, 0.4969, 0.4875], ["O", "4a", 0.247, 0.5018, 0.2399]], "relaxed_in": "r²SCAN", "starting_structure": "a measured one from the Crystallography Open Database"}, "ground_state": {"method": "r²SCAN", "program": "dft", "energy_above_hull_meV_per_atom": 37, "magnetic_order": "none"}, "notes_on_the_results": {"notes": ["At Sb2 the asymmetry is so near 1 that the quadrupole coupling and Vzz have no sign.", "By Löwdin's projections, Sb1's valence shell holds 0.96 s and 1.74 p electrons, of which the p orbital along the axis of Vzz holds 0.57 electrons, and the two across it 0.59 each on average; Sb2's valence shell holds 0.96 s and 1.75 p electrons, of which the p orbital along the axis of Vzz holds 0.59 electrons, and the two across it 0.58 each on average. These counts move charge from anions to cations, so they compare only between sites with like neighbours, and to about 0.03 electron. In our tests an imbalance of under 0.2 electron followed the gradient poorly. In a few test crystals an s electron was worth about −19 mm/s of shift, and a p electron +1.", "The remaining notes are on the crystal's structure and ground state.", "The crystal lies 37 meV per atom above another structure of this formula, a measured one (COD 1534480) in space group C2/c."]}, "run_times": {"this_property": ["r²SCAN single point with electric field gradients (64 atoms, 54 k-points): 67 s on 16 vCPUs (Intel Xeon).", "r²SCAN single point (64 atoms, 54 k-points): 97 s on 16 vCPUs (Intel Xeon).", "Together these used 44 vCPU-minutes."]}}